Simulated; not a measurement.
{"fragment": "Ni(iPr-amd)", "formula": "NiC8H17N2", "abbreviations": {"iPr-amd": "N,N'-diisopropylacetamidinate, C8H17N2"}, "face": "Ni₂Al₃(10-11)", "about": "Part of a network of reactions for the thermal atomic layer deposition of Ni2Al3 on itself. The slab was cut from the crystal at rev-vdW-DF2's lattice (a = 4.023, c = 4.895 Å), and is 8.5 Å thick, with its lowest 56% of atoms held and Al outermost. In rev-vdW-DF2 it had the lowest surface energy of 27 endings of 9 low-index faces that aren't polar, each in its smallest cell, at chemical potentials midway between those of the film's equilibria with its two neighbouring solids. In rev-vdW-DF2's tests of this slab with Cl, CO and an adatom, a finer k-mesh than the energies' moved an energy of adsorption by up to 0.01 eV (0.9%), a wider cell (where the site was the same) by 0.01 eV (0.9%), and more held layers by 0.04 eV (2.9%), where the percentages are of those energies' mean size.", "method": "Plane-wave PAW DFT. rev-vdW-DF2 made the structures and vibrations, from starts that learned potentials proposed, and r²SCAN+rVV10, optB88-vdW and RPBE are single points on those structures. optB88-vdW is close kin to rev-vdW-DF2, so their agreement shows little, and RPBE has no dispersion, so it binds large fragments too weakly. A star marks what is adsorbed. Each fragment is alone in its cell on a clean face, where a film that grows is crowded and rough. Energies are electronic, with no zero-point energy unless they say so. The slab is Al96Ni48, with its lowest 80 atoms held, in a cell of 1.93 nm² by 27.5 Å, with a dipole correction. Its k-mesh is 2×2 shifted for structures and 3×3 for energies, which are extrapolated from a Gaussian smearing of 0.2 eV. Each energy had a search for lower electronic states. rev-vdW-DF2's also tested for a magnet, and the other methods have spin only where it found one. Free molecules and solids were relaxed in rev-vdW-DF2 too, in cells and meshes of their own, and each method has one cutoff for them and the slab. Atoms count as bonded within 1.22 times the sum of their covalent radii plus 0.1 Å, and hollows of different stacking aren't told apart. Wavenumbers are with the slab held still, so by the reduced mass the stretch of a bond to one of its atoms is too low, by up to about half where that atom is much the lighter.", "search": "The learned potential PET-MAD relaxed 112 starts, which were made by docking it at random sites. It then tried 96 changes to the lowest. Another learned potential relaxed 144 more starts. DFT relaxed 4 of the proposed structures.", "known_errors": ["Against 9 binding energies of H, O and small molecules on Ru, Rh and Ir, derived from measurements, the mean absolute error was 0.33 eV (29% of the mean size) in rev-vdW-DF2, 0.49 (43%) in r²SCAN+rVV10, 0.33 (29%) in optB88-vdW and 0.29 (25%) in RPBE. In rev-vdW-DF2, all of them were too strong. RPBE's error is mostly that of NH₃ and two alkanes, which it binds too weakly or not at all. In rev-vdW-DF2, 7 differences between them of over 0.2 eV (0.61 on average) were 25% off, and 100% had the right sign. So rev-vdW-DF2 missed our pass mark (0.2 eV and 25%, with differences under 50% off and 85% right in sign). Trends between faces are barely tested. No measured case had a halogen, a precursor or a large ligand, or was on Mo or a compound.", "In all 26 whole reactions that were checked against tabulated enthalpies (of metal halides, carbonyls and RuO₄), all four methods put the way from the gaseous precursor to the film too far uphill, by a mean 1.6 to 1.9 eV a molecule (47% to 57% of the mean size). Their spread doesn't show this error, and how it's shared among the steps is unknown.", "A random 75 early fragments were searched again, about three times as hard and from another seed. In rev-vdW-DF2 that found a state over 0.1 eV lower (3% of a mean formation energy) in 6 of them, by at most 0.8 eV. The larger ones among them had had about 50 to 65 starts on PET-MAD, where later ones have 112."], "formation_energy_eV": {"reaction": "Ni(solid) + 8 CH4(g) + 2 NH3(g) → Ni(iPr-amd)* + 10.5 H2(g)", "rev-vdW-DF2": 4.31, "r²SCAN+rVV10": 5.24, "optB88-vdW": 4.04, "RPBE": 7.38, "range": "3.34 eV, 64% of their mean size (1.20 eV without RPBE)", "signs": "agree"}, "in_rev-vdW-DF2": {"bonded": "Ni to 4 Al; N to 1 Al (×2)", "bonds_to_the_slab_Å": {"Ni1–Al(s)": [2.35, 2.35, 2.37, 2.42], "N7–Al(s)": [2.01], "N18–Al(s)": [1.98]}, "own_bonds_Å": {"C2–C6": 1.51, "C6–N7": 1.32, "N7–C8": 1.5, "C8–C10": 1.53, "C8–C14": 1.53, "Ni1–N18": 2.18, "C6–N18": 1.38, "N18–C19": 1.51, "C19–C21": 1.53, "C19–C25": 1.53}, "bader_charge_e": -2.56, "bader_charges_e": {"Ni1": -1.56, "C2": 0.01, "C6": 0.97, "N7": -1.34, "C8": 0.3, "C10": 0.02, "C14": 0.01, "N18": -1.29, "C19": 0.3, "C21": 0.01, "C25": 0.01}, "work_function_eV": {"clean": 3.88, "with_it": 3.25}, "largest_move_of_a_slab_atom_Å": 0.38, "poses_and_their_eV_above_it_on_the_structures_mesh": [["Ni to 4 Al; N to 1 Al (×2)", 0.0], ["Ni to 4 Al; C to 1 Al; N to 2 Al; N to 1 Al", 0.17], ["Ni to 4 Al; N to 1 Al", 0.28]], "structure_Å": "Ni1 0.00 0.00 1.44; C2 -2.40 -0.04 4.18; H3 -2.02 -1.07 4.13; H4 -1.61 0.57 4.62; H5 -3.27 -0.02 4.84; C6 -2.70 0.42 2.77; N7 -3.83 0.09 2.16; C8 -4.89 -0.73 2.82; H9 -5.56 -0.99 1.98; C10 -5.75 0.13 3.76; H11 -6.63 -0.45 4.08; H12 -5.21 0.44 4.67; H13 -6.10 1.03 3.24; C14 -4.47 -2.07 3.42; H15 -4.10 -2.01 4.45; H16 -5.35 -2.74 3.42; H17 -3.69 -2.56 2.80; N18 -1.73 1.15 2.11; C19 -1.18 2.36 2.82; H20 -0.87 3.00 1.98; C21 -2.25 3.13 3.59; H22 -1.86 4.12 3.87; H23 -3.14 3.29 2.96; H24 -2.57 2.62 4.52; C25 0.09 2.13 3.64; H26 0.80 1.48 3.09; H27 -0.08 1.67 4.63; H28 0.60 3.09 3.80; Al(s) -0.95 -1.57 -0.02; Al(s) 1.13 1.55 -0.03; Al(s) -1.58 1.15 0.13; Al(s) 1.67 -1.06 0.14; Al(s) -4.33 0.53 0.26"}, "run_times": ["a search for a fragment's poses with the learned potential PET-MAD (172 atoms): 1,647 s on 16 vCPUs (Intel Xeon).", "relaxations with a learned potential, and not DFT (172 atoms): 60 s on one shared H100.", "rev-vdW-DF2 relaxation of a slab, 5 runs (144 to 172 atoms): 128 to 1,545 s each on 16 vCPUs (AMD EPYC, Intel Xeon).", "rev-vdW-DF2 single point on a slab, with a search for lower electronic states, 2 runs (144 atoms): 99 to 707 s each on 16 vCPUs (AMD EPYC, Intel Xeon).", "r²SCAN+rVV10 single point on a slab, with a search for lower electronic states, 2 runs (144 to 172 atoms): 380 to 692 s each on 16 vCPUs (Intel Xeon).", "optB88-vdW single point on a slab, with a search for lower electronic states, 2 runs (144 to 172 atoms): 102 to 159 s each on 16 vCPUs (AMD EPYC, Intel Xeon).", "RPBE single point on a slab, with a search for lower electronic states, 2 runs (144 to 172 atoms): 76 to 101 s each on 16 vCPUs (AMD EPYC).", "a run of the DFT code that needed more memory (172 atoms): 538 s on 16 vCPUs (Intel Xeon).", "rev-vdW-DF2 single point on a slab, with a search for lower electronic states (172 atoms): 378 s on 32 vCPUs (AMD EPYC).", "rev-vdW-DF2 force constants of an adsorbate by finite differences in the DFT code, 5 runs (172 atoms): 1,203 to 2,387 s each on 16 vCPUs (AMD EPYC, Intel Xeon)."]}